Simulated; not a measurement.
{"formula": "InF", "space_group": "P6_3/m", "property": "relaxed structure and formation energy", "method": {"name": "r²SCAN+rVV10", "program": "dft", "known_error": "On crystals of molecules or chains in our tests, it missed measured formation enthalpies by 0.07 eV per atom and volumes by 3% on average; but in 131 F-rich crystals, r²SCAN+rVV10, mostly without a U, made every volume smaller than the measured one, by 6% on average. Its competing phases and elements may have used any of our builds. Put on one zero, their energies agreed within 0.13 meV per atom in nine of ten, but about one magnetic run in fifty ended in another state."}, "notes": ["A learned potential took the relaxation's first steps, and DFT finished it. No distortion of lower symmetry was looked for, except any that an order of spins or orbitals brings, so the crystal may be unstable against one.", "The hull is built from a list of measured and predicted phases of these elements, in the same method. Most of those were relaxed by a learned potential and then loosely by DFT, which in a few left the potential's cell as it was.", "The formation energy is relative to fcc In and F₂ molecules.", "The gap of a halide in r²SCAN+rVV10 is typically 25 to 35% too narrow, by our tests."], "values": {"formation_energy_eV_per_atom": -1.769, "energy_above_hull_meV_per_atom": 125, "cohesive_energy_eV_per_atom": 3.54, "band_gap_eV": 1.16, "gap_is_direct": false, "least_direct_gap_eV": 1.71, "density_g_per_cm3": 5.13, "volume_Å3_per_atom": 21.64, "magnetic_order": "none", "dimensions_of_bonding": 1, "is_polar": false, "nearest_neighbours_Å": {"In–F": 2.31}, "neighbours": {"In": "3 F (1 at 2.31 and 2 at 2.35 Å) [InF₃, with angles of 70 and 93°]", "F": "3 In (1 at 2.31 and 2 at 2.35 Å)"}, "shortest_distances_of_other_pairs_Å": {"In–In": 3.42}, "lowest_mixture_of_other_formulas": [{"formula": "InF3", "space_group": "Pnma", "share_of_atoms": 0.667, "formation_energy_eV_per_atom": -2.841, "structure_is_by_analogy": true}, {"formula": "In", "share_of_atoms": 0.333}], "energy_above_that_mixture_meV_per_atom": 125}, "structure": {"cell": {"a": 9.364, "c": 3.419}, "sites": [["In", "6h", 0.0929, 0.3831, 0.25], ["F", "6h", 0.5569, 0.1262, 0.25]], "relaxed_in": "r²SCAN+rVV10", "before_relaxation": {"source": "a calculated one from the Alexandria database", "space_group": "P6_3/m", "cell": {"a": 10.022, "c": 3.538}, "sites": [["In", "6h", 0.0913, 0.3936, 0.25], ["F", "6h", 0.5545, 0.1235, 0.25]]}}, "notes_on_the_results": {"notes": ["Through its 3 F, In shares edges with 2 In, and corners with 2 In (In–F–In 93°).", "The strongest bonds, judged by their lengths, form chains, and the shortest contact between those is F–F at 2.91 Å.", "Another structure of this formula, one built by analogy with a form of TlF, in space group Pbcm, lies 89 meV per atom below the crystal. That structure has a formation energy of −1.858 eV per atom and 18.7 Å³ per atom, and is listed with 8 atoms in its primitive cell. On its own mesh of k-points, that structure's gap is 0.7 eV in r²SCAN+rVV10 (a full calculation, which looks between those k-points, may find it up to 1 eV narrower, or closed).", "The InF₃ in the mixture lies 9 meV per atom below a measured form, which is in space group R-3c (COD 1535574).", "No moments survive from a start with parallel spins.", "The band gap is indirect, from a point near k = (0, 0, 0.35) to a point near k = (0.5, 0, 0.45). The least direct gap lies at a point near k = (0.5, 0, 0.44). Here k is in the reciprocal axes of the conventional cell."]}, "run_times": {"relaxation_and_ground_state": ["The learned potential PET-MAD, first guess at the structure, which DFT may not use (12 atoms): 7 s on 4 vCPUs (AMD EPYC).", "r²SCAN+rVV10 single point (12 atoms, 63 k-points, spin-polarised): 13 s on 4 vCPUs (Intel Xeon).", "r²SCAN+rVV10 relaxation, 2 runs (12 atoms): 11 s (176 k-points, 4 steps) and 14 s (63 k-points, 9 steps) on 16 vCPUs (Intel Xeon).", "r²SCAN+rVV10 single point with band energies, 2 runs (12 atoms, 63 k-points): 9 s (bands at 65 k-points) and 10 s (bands at 46 k-points) on 16 vCPUs (Intel Xeon).", "r²SCAN+rVV10 single point with band energies, 2 runs (12 atoms, 63 k-points): 16 s (bands at 27 k-points) and 27 s (bands at 39 k-points) on 4 vCPUs (Intel Xeon).", "Together these used 16 vCPU-minutes."]}}